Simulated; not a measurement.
{"formula": "La6Ir3Sn", "space_group": "P2_1/m", "property": "electric field gradients and quadrupole couplings", "method": {"name": "r²SCAN", "program": "dft", "known_error": "These runs use's own PAW data, which differ from the ground state's."}, "notes": ["The gradients are for atoms at rest. Vzz is the tensor's principal value of largest size. A coupling is the size of eQVzz/h, for the isotope's tabulated quadrupole moment Q (Stone, IAEA, INDC(NDS)-0833, 2021). A site's number counts its element's sites in the structure's order.", "Spin–orbit coupling is left out, which can move the gradients at and beside Ir and Sn. In our tests it moved some heavy elements' by next to nothing, and Bi's in Bi₂Se₃ by over half."], "caution": "Some of these results are doubtful; see the notes after them.", "structure": {"cell": {"a": 11.89, "b": 4.361, "c": 12.377, "beta": 107.76}, "sites": [["La", "2e", 0.0347, 0.25, 0.3964], ["La", "2e", 0.1046, 0.25, 0.9451], ["La", "2e", 0.3635, 0.25, 0.5397], ["La", "2e", 0.5797, 0.25, 0.9134], ["La", "2e", 0.7136, 0.25, 0.2344], ["La", "2e", 0.7872, 0.25, 0.7386], ["Ir", "2e", 0.0438, 0.25, 0.1654], ["Ir", "2e", 0.3413, 0.25, 0.9154], ["Ir", "2e", 0.8166, 0.25, 0.5018], ["Sn", "2e", 0.4469, 0.25, 0.3023]], "relaxed_in": "r²SCAN", "starting_structure": "a calculated one from the Alexandria database"}, "values": {"sites": {"La1": {"Vzz_1e21_V_per_m2": -3.84, "asymmetry": 0.72, "isotope": "139La", "quadrupole_coupling_size_MHz": 19.1, "highest_NQR_line_MHz": 3.87}, "La2": {"Vzz_1e21_V_per_m2": -3.2, "asymmetry": 0.82, "isotope": "139La", "quadrupole_coupling_size_MHz": 15.9, "highest_NQR_line_MHz": 3.17}, "La3": {"Vzz_1e21_V_per_m2": 9.51, "asymmetry": 0.56, "isotope": "139La", "quadrupole_coupling_size_MHz": 47.4, "highest_NQR_line_MHz": 9.81}, "La4": {"Vzz_1e21_V_per_m2": 15.0, "asymmetry": 0.04, "isotope": "139La", "quadrupole_coupling_size_MHz": 74.5, "highest_NQR_line_MHz": 16.0}, "La5": {"Vzz_1e21_V_per_m2": -4.26, "asymmetry": 0.08, "isotope": "139La", "quadrupole_coupling_size_MHz": 21.2, "highest_NQR_line_MHz": 4.55}, "La6": {"Vzz_1e21_V_per_m2": 11.3, "asymmetry": 0.25, "isotope": "139La", "quadrupole_coupling_size_MHz": 56.4, "highest_NQR_line_MHz": 12.0}, "Ir1": {"Vzz_1e21_V_per_m2": -13.6, "asymmetry": 0.18, "Vzz_axis": "at 69° to its shortest bond (to La)", "isotope": "191Ir", "quadrupole_coupling_size_MHz": 268, "highest_NQR_line_MHz": 135}, "Ir2": {"Vzz_1e21_V_per_m2": -10.3, "asymmetry": 0.88, "Vzz_axis": "at 61° to its shortest bond (to La)", "isotope": "191Ir", "quadrupole_coupling_size_MHz": 202, "highest_NQR_line_MHz": 113}, "Ir3": {"Vzz_1e21_V_per_m2": -22.9, "asymmetry": 0.15, "Vzz_axis": "towards a neighbouring La", "isotope": "191Ir", "quadrupole_coupling_size_MHz": 453, "highest_NQR_line_MHz": 227}, "Sn": {"Vzz_1e21_V_per_m2": 4.03, "asymmetry": 0.34}}}, "ground_state": {"method": "r²SCAN", "program": "dft", "energy_above_hull_meV_per_atom": 19, "magnetic_order": "none"}, "notes_on_the_results": {"notes": ["By Löwdin's projections in the DFT code, Ir1's d orbitals hold 8.18 electrons, and dxy + dx²−y² − (dxz + dyz)/2 − dz² is −0.05, with z along the axis of Vzz; Ir2's d orbitals hold 8.14 electrons, and dxy + dx²−y² − (dxz + dyz)/2 − dz² is −0.02, with z along the axis of Vzz; Ir3's d orbitals hold 8.13 electrons, and dxy + dx²−y² − (dxz + dyz)/2 − dz² is 0.00, with z along the axis of Vzz. These counts move charge from anions to cations, so they compare only between sites with like neighbours, and to about 0.03 electron. A positive imbalance makes Vzz more positive, but uneven p orbitals, which aren't counted, often outweigh it.", "The gradient at Ir1, Ir2 and Ir3 is less sure than the known error says.", "At La1, La2, La3, La4, La5, La6 and Sn, a coarser mesh of k-points may change the gradient by up to a quarter, or by 0.04 × 10²¹ V/m² where it is small.", "Where the asymmetry is near 1, Vzz's sign and axis say little."]}, "run_times": {"this_property": ["r²SCAN single point with electric field gradients (20 atoms, 336 k-points): 3.6 min on 16 vCPUs (Intel Xeon).", "r²SCAN single point with electric field gradients on a coarser k-mesh as a check (20 atoms, 144 k-points): 3.9 min on 4 vCPUs (Intel Xeon).", "r²SCAN single point (20 atoms, 144 k-points): 90 s on 16 vCPUs (Intel Xeon).", "Together these used 97 vCPU-minutes."]}}